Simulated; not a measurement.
{"material": "amorphous SiO₂/largely crystalline HfO₂ with an oxide layer of 75% P and 25% Y", "family": "dipole layers between amorphous silica and largely crystalline hafnia", "design": {"dopant": "P", "codopant": "Y", "share": 25}, "added_cations_1e14_per_cm2": {"P": 5.44, "Y": 1.81}, "method": "Learned potentials made this structure. NEP89 quenched the two films, and PET-MAD relaxed them, and then, with every mass set to 25 u, melted the middle of the stack at 5000 K, held it at 3200 K for 4.5 ps, cooled it to 1400 K in 9 ps and then to 100 K, and relaxed it. r²SCAN at 500 eV (PAW, Γ point, dipole correction) then relaxed it for up to 12 steps, towards 0.12 eV/Å. Atoms tagged 0 stayed where the potentials put them, and those tagged 2 moved as one body. The undoped stacks' and crystalline oxides' values were calculated beforehand in the DFT code, with the same PAW files. A threshold shift is the vacuum step of a blank, which is the same stack with a layer of HfO₂, less this stack's. Each film's order is measured by the strongest Bragg peak of its outermost 12 cations, which is 1 in a perfect crystal. With only that many atoms, even a glass has a sizeable peak by chance. They are mostly atoms that are held during the melt, so either film can be less ordered nearer the layer. A cell counts only if a chain of bonds to oxygen joins the silica to the hafnia. By our own rule, a bond is within 1.25 times the sum of two covalent radii, or 3.1 Å for Ag, Cd, Hg, Tl, Pb, Bi and Po. This test wasn't applied to the blank's cells, or to those of the check against measurements. In trials with P alone, no chain of bonds joined the silica to the hafnia in 3 of 16 cells. The shift of such a cell is that of two separate faces with the oxide between them, and not of a bonded gate stack.", "check_against_measurements": "This method missed its check: for six elements, differences between mean shifts were 0.32 V off, where 0.25 was allowed and predicting no change gives 0.44. That supports a large change's direction, and not its size. The other quantities are unchecked. No measured shift was compared for P. Measured with Y alone, in other stacks: −0.14 V for 0.1 nm of its oxide, and −0.22 V for 0.7 nm (Zheng et al., IEEE Transactions on Electron Devices, 2022).", "limits": "There is no silicon channel, gate metal or fixed charge, and the layer was put at the interface by hand. The potentials have no explicit long-range electrostatics. PET-MAD's energies favour large dipoles more than r²SCAN's do, so it probably exaggerates differences between layers. The slab's free faces can set its gap. The melt's height is fixed by an assumed volume for each oxide, which the added thickness mostly repeats.", "zero_of_the_shifts": "The blank only adds HfO₂ to HfO₂, which should shift nothing, yet its vacuum step lies 0.26 ± 0.05 V from that of the stack with no layer, for an unknown cause. So the zero of these shifts is unsure by about that much, and those from the blank were mostly more negative than the measured ones.", "threshold_shift_of_all_cells_V": {"mean": -0.42, "standard_error": 0.111, "cells": 114, "mean_from_the_stack_with_no_layer": -0.139}, "r2SCAN": {"vacuum_step_hafnia_less_silica_eV": -1.492, "slab_gap_eV": 3.921, "highest_filled_state_shares": {"O": 0.95, "Si": 0.0, "Hf": 0.02, "P": 0.01, "Y": 0.01}, "lowest_empty_state_shares": {"O": 0.4, "Si": 0.0, "Hf": 0.6, "P": 0.0, "Y": 0.0}, "threshold_shift_V": 0.438, "largest_force_left_eV_per_angstrom": 0.117, "dopants": {"P": {"effective_coordination_number": 3.96, "oxygen_bond_angstrom": 1.541, "share_of_its_oxygens_on_Si": 0.08, "share_of_its_oxygens_on_Hf": 0.71}, "Y": {"effective_coordination_number": 5.71, "oxygen_bond_angstrom": 2.274, "share_of_its_oxygens_on_Si": 0.0, "share_of_its_oxygens_on_Hf": 0.58}}, "strongest_Bragg_peak_of_the_outermost": {"Hf": 1.0, "Si": 0.68}, "fewest_bonds_to_cut_to_part_the_films": 2, "Si_O_Si_bridges": 47, "oxygens_on_one_Si": 2, "O_O_bonds": 0}, "structure_from_the_learned_potentials": {"cell_angstrom": [10.5, 10.5, 30.0], "elements": "O Si O O O Si Si Si Si O O Si O O Si O O Si O O O Si O O O O O Si Si Si O O O O O Si O Si O Si O O O Si Si O O O Si Si O O Si O Si O O O O O O Si O O Si O O O O O O Si Hf O O Hf O Hf O Hf O O Hf O Hf O O O O O Hf Hf Hf O O Hf O O O Hf O Hf O Hf O O O O Hf Hf Hf Hf O Hf O O O Hf O O O O O Hf O Hf O O O O Hf O O O O Hf O O O O O Hf O O O O O O P O O O O P O O O Y O O P P O O Y P P O O O", "tags": "00010110100001111010110111100011010001011100000110011110100001100101011122221121112222111111222122112222111122111222211221212211111221112122221111111111111111111111111111", "positions_angstrom": [[9.705, 2.914, 5.205], [5.353, 4.503, 6.615], [2.316, 9.972, 5.729], [6.103, 3.573, 10.493], [0.91, 6.389, 7.545], [9.164, 6.182, 11.744], [5.4, 10.308, 11.552], [0.956, 6.766, 5.946], [1.495, 7.119, 11.545], [6.154, 0.969, 7.811], [7.594, 1.298, 5.643], [10.492, 2.656, 8.355], [0.578, 3.699, 7.259], [7.621, 8.542, 10.2], [4.83, 2.608, 10.832], [1.493, 7.274, 9.924], [2.419, 10.045, 9.947], [9.18, 1.547, 5.981], [5.522, 10.129, 9.944], [6.654, 5.392, 6.236], [1.025, 3.712, 11.548], [2.602, 9.837, 11.535], [1.204, 1.643, 8.733], [0.239, 0.346, 13.234], [8.06, 7.195, 12.418], [5.326, 1.42, 11.842], [9.039, 4.574, 11.951], [7.882, 5.614, 7.242], [3.874, 9.891, 6.266], [2.011, 6.292, 8.731], [0.107, 6.68, 12.213], [6.408, 6.198, 9.912], [5.508, 2.968, 6.098], [2.537, 5.903, 11.855], [10.183, 0.298, 5.632], [0.75, 9.684, 6.195], [4.953, 0.424, 5.563], [7.728, 7.1, 9.507], [9.308, 1.839, 7.58], [2.373, 4.474, 11.071], [10.498, 0.04, 10.377], [3.643, 3.537, 11.4], [0.666, 5.363, 5.123], [6.073, 1.426, 6.245], [3.725, 6.947, 6.428], [9.153, 5.271, 6.397], [5.13, 4.514, 8.236], [2.252, 4.85, 9.471], [9.956, 3.417, 11.254], [10.303, 4.247, 5.938], [4.221, 5.457, 5.971], [9.86, 3.377, 9.64], [1.097, 0.078, 9.162], [8.91, 9.737, 12.168], [6.309, 4.674, 9.338], [3.804, 10.355, 7.83], [9.413, 1.98, 11.785], [2.442, 7.147, 5.492], [4.506, 8.368, 6.191], [0.769, 9.697, 7.828], [0.193, 8.203, 5.729], [7.765, 8.692, 11.82], [6.485, 9.476, 12.383], [7.91, 7.113, 7.892], [4.909, 0.551, 8.78], [1.754, 8.605, 12.123], [7.689, 4.542, 8.463], [4.296, 1.881, 9.482], [3.37, 6.848, 8.025], [4.081, 9.515, 11.982], [9.053, 6.406, 10.137], [9.889, 0.434, 11.83], [0.965, 6.594, 24.439], [0.956, 2.591, 22.871], [0.964, 5.117, 23.055], [4.463, 1.34, 24.451], [9.94, 1.098, 20.972], [4.57, 10.346, 20.305], [2.714, 5.443, 24.871], [1.19, 2.102, 20.843], [6.366, 3.828, 21.148], [2.988, 9.225, 17.053], [6.212, 4.003, 23.345], [6.215, 0.191, 24.877], [0.961, 1.336, 24.45], [7.961, 10.37, 23.056], [4.47, 5.105, 19.964], [5.873, 1.356, 20.78], [3.54, 2.958, 18.73], [3.26, 6.491, 17.623], [4.348, 7.297, 20.827], [4.457, 2.964, 20.775], [7.963, 6.592, 24.441], [4.459, 7.84, 22.863], [0.963, 10.372, 23.049], [7.813, 3.052, 17.284], [2.711, 2.633, 24.825], [7.958, 2.593, 22.865], [2.982, 9.02, 21.233], [0.981, 7.89, 20.697], [6.215, 7.882, 24.819], [7.962, 1.341, 24.449], [4.464, 10.368, 23.062], [2.713, 4.001, 23.349], [0.845, 3.353, 19.32], [3.058, 1.216, 20.714], [6.04, 6.299, 17.822], [4.698, 0.791, 18.455], [6.212, 9.254, 23.347], [9.712, 9.257, 23.335], [9.435, 7.495, 17.009], [4.493, 7.881, 17.226], [1.282, 8.878, 18.955], [4.463, 6.587, 24.446], [2.706, 7.885, 24.816], [9.705, 2.637, 24.827], [7.958, 7.842, 22.856], [9.78, 4.588, 19.574], [2.625, 3.696, 21.286], [9.714, 5.448, 24.869], [4.462, 5.116, 23.056], [4.61, 8.478, 19.242], [9.713, 7.888, 24.806], [7.879, 8.409, 20.393], [4.459, 2.589, 22.866], [2.711, 9.254, 23.341], [6.518, 6.789, 20.627], [0.625, 8.557, 16.612], [8.07, 4.797, 18.504], [6.062, 9.21, 21.252], [6.41, 5.181, 19.554], [9.714, 0.193, 24.867], [6.213, 5.441, 24.869], [9.669, 8.863, 21.194], [2.535, 6.582, 20.533], [8.146, 1.904, 20.867], [2.708, 0.191, 24.87], [8.538, 2.499, 19.061], [7.962, 5.12, 23.054], [0.965, 7.842, 22.852], [6.21, 2.634, 24.82], [9.711, 4.005, 23.35], [9.446, 3.648, 21.283], [8.69, 7.521, 18.83], [1.451, 2.429, 14.051], [7.421, 1.052, 17.008], [9.634, 3.653, 16.533], [5.377, 6.748, 15.599], [7.405, 10.058, 17.483], [5.906, 3.053, 18.31], [2.316, 0.835, 12.185], [1.568, 4.12, 16.486], [6.717, 4.51, 16.136], [6.505, 6.02, 16.323], [0.162, 5.603, 17.873], [10.346, 5.923, 15.542], [8.625, 9.376, 16.851], [2.112, 1.95, 16.16], [10.486, 6.194, 20.433], [2.309, 0.244, 14.68], [4.642, 2.218, 17.908], [1.529, 9.412, 17.509], [7.837, 6.733, 16.074], [4.286, 2.251, 16.448], [2.474, 5.043, 18.869], [0.2, 4.806, 16.483], [1.609, 1.001, 13.584], [1.238, 0.417, 17.481], [6.14, 9.326, 17.073], [7.555, 10.033, 19.067]]}, "structure_after_r2SCAN": {"cell_angstrom": [10.5, 10.5, 30.0], "elements": "O Si O O O Si Si Si Si O O Si O O Si O O Si O O O Si O O O O O Si Si Si O O O O O Si O Si O Si O O O Si Si O O O Si Si O O Si O Si O O O O O O Si O O Si O O O O O O Si Hf O O Hf O Hf O Hf O O Hf O Hf O O O O O Hf Hf Hf O O Hf O O O Hf O Hf O Hf O O O O Hf Hf Hf Hf O Hf O O O Hf O O O O O Hf O Hf O O O O Hf O O O O Hf O O O O O Hf O O O O O O P O O O O P O O O Y O O P P O O Y P P O O O", "tags": "00010110100001111010110111100011010001011100000110011110100001100101011122221121112222111111222122112222111122111222211221212211111221112122221111111111111111111111111111", "positions_angstrom": [[9.705, 2.914, 5.205], [5.353, 4.503, 6.615], [2.316, 9.972, 5.729], [6.111, 3.565, 10.486], [0.91, 6.389, 7.545], [9.167, 6.174, 11.736], [5.419, 10.306, 11.549], [0.956, 6.766, 5.946], [1.504, 7.11, 11.548], [6.154, 0.969, 7.811], [7.594, 1.298, 5.643], [10.492, 2.656, 8.355], [0.578, 3.699, 7.259], [7.655, 8.548, 10.206], [4.835, 2.606, 10.832], [1.497, 7.272, 9.926], [2.433, 10.048, 9.957], [9.18, 1.547, 5.981], [5.534, 10.132, 9.94], [6.654, 5.392, 6.236], [1.034, 3.694, 11.564], [2.629, 9.813, 11.543], [1.204, 1.643, 8.733], [0.281, 0.394, 13.289], [8.066, 7.191, 12.41], [5.323, 1.415, 11.846], [9.042, 4.566, 11.942], [7.882, 5.614, 7.242], [3.874, 9.891, 6.266], [2.011, 6.292, 8.731], [0.11, 6.669, 12.206], [6.416, 6.199, 9.913], [5.508, 2.968, 6.098], [2.542, 5.894, 11.859], [10.183, 0.298, 5.632], [0.75, 9.684, 6.195], [4.953, 0.424, 5.563], [7.736, 7.104, 9.508], [9.308, 1.839, 7.58], [2.374, 4.468, 11.076], [10.528, 0.04, 10.408], [3.651, 3.539, 11.392], [0.666, 5.363, 5.123], [6.073, 1.426, 6.245], [3.725, 6.947, 6.428], [9.153, 5.271, 6.397], [5.13, 4.514, 8.236], [2.236, 4.849, 9.475], [9.966, 3.404, 11.264], [10.303, 4.247, 5.938], [4.221, 5.457, 5.971], [9.867, 3.366, 9.648], [1.105, 0.076, 9.172], [8.973, 9.712, 12.198], [6.311, 4.674, 9.338], [3.804, 10.355, 7.83], [9.433, 1.97, 11.807], [2.442, 7.147, 5.492], [4.506, 8.368, 6.191], [0.769, 9.697, 7.828], [0.193, 8.203, 5.729], [7.804, 8.699, 11.826], [6.53, 9.503, 12.374], [7.91, 7.113, 7.892], [4.909, 0.551, 8.78], [1.771, 8.591, 12.133], [7.689, 4.542, 8.463], [4.297, 1.875, 9.485], [3.37, 6.848, 8.025], [4.116, 9.478, 11.968], [9.058, 6.396, 10.131], [9.933, 0.431, 11.872], [1.627, 6.729, 24.794], [1.618, 2.727, 23.226], [1.626, 5.252, 23.41], [5.125, 1.475, 24.807], [10.524, 1.288, 21.379], [5.179, 10.436, 20.646], [3.376, 5.578, 25.227], [1.826, 2.191, 21.214], [7.063, 3.888, 21.468], [3.526, 9.276, 17.293], [6.874, 4.138, 23.7], [6.877, 0.326, 25.233], [1.623, 1.472, 24.806], [8.623, 10.505, 23.412], [5.136, 5.198, 20.377], [6.514, 1.447, 21.105], [4.093, 3.085, 19.16], [3.744, 6.599, 18.177], [5.095, 7.419, 21.223], [5.11, 3.056, 21.116], [8.625, 6.728, 24.797], [5.121, 7.976, 23.219], [1.625, 10.507, 23.405], [8.308, 3.051, 17.594], [3.373, 2.768, 25.181], [8.62, 2.728, 23.221], [3.642, 9.17, 21.594], [1.706, 7.988, 21.027], [6.877, 8.018, 25.174], [8.624, 1.476, 24.805], [5.126, 10.503, 23.418], [3.375, 4.136, 23.705], [1.439, 3.377, 19.664], [3.702, 1.331, 21.114], [6.558, 6.343, 18.185], [5.162, 0.863, 18.806], [6.874, 9.39, 23.702], [10.374, 9.392, 23.691], [9.963, 7.42, 17.309], [4.993, 7.914, 17.611], [1.982, 9.071, 19.326], [5.125, 6.723, 24.802], [3.368, 8.021, 25.172], [10.367, 2.772, 25.183], [8.62, 7.978, 23.212], [10.392, 4.635, 19.802], [3.254, 3.812, 21.629], [10.376, 5.583, 25.224], [5.124, 5.252, 23.411], [5.208, 8.567, 19.591], [10.375, 8.023, 25.162], [8.541, 8.488, 20.715], [5.121, 2.724, 23.222], [3.373, 9.389, 23.697], [7.208, 6.868, 20.988], [1.178, 8.466, 17.067], [8.627, 4.815, 18.777], [6.684, 9.273, 21.601], [7.05, 5.284, 19.893], [10.376, 0.328, 25.222], [6.875, 5.576, 25.225], [10.354, 8.887, 21.518], [3.279, 6.704, 21.165], [8.726, 2.107, 21.216], [3.37, 0.326, 25.226], [9.125, 2.571, 19.369], [8.624, 5.255, 23.409], [1.627, 7.977, 23.208], [6.872, 2.769, 25.176], [10.373, 4.14, 23.706], [10.026, 3.895, 21.596], [9.32, 7.464, 19.205], [1.658, 2.397, 14.117], [8.003, 1.028, 17.323], [10.057, 3.636, 16.726], [5.805, 6.738, 15.98], [7.96, 10.034, 17.773], [6.404, 3.057, 18.576], [2.359, 0.791, 12.23], [1.976, 4.046, 16.453], [7.177, 4.533, 16.478], [6.97, 6.036, 16.671], [0.695, 5.511, 18.028], [10.748, 5.927, 15.752], [9.164, 9.312, 17.154], [2.518, 1.907, 16.2], [11.454, 6.205, 20.474], [2.375, 0.162, 14.722], [5.072, 2.292, 18.256], [2.084, 9.45, 17.815], [8.285, 6.762, 16.408], [4.618, 2.29, 16.821], [3.007, 5.187, 19.536], [0.653, 4.762, 16.622], [1.688, 0.967, 13.648], [1.72, 0.427, 17.632], [6.665, 9.348, 17.386], [8.129, 9.994, 19.353]]}, "notes_on_the_results": {"note": "This is one small cell. Its step scatters from cell to cell by 0.6 to 1.2 V, depending on the layer, so only the mean of many is a prediction. A state's shares are as the DFT code divides it among the atoms, and another division would give other shares. In 26 of the 114 cells in the mean, cutting 3 bonds or fewer would part the two films. The other 88 have a mean shift of −0.44 ± 0.13 V."}, "run_times": ["melt and quench of 2 cells with the learned potential PET-MAD, 64 runs (170 atoms): 2,610 to 5,539 s each on 4 vCPUs (AMD EPYC, Intel Xeon).", "r²SCAN relaxation, 128 runs (170 atoms): 126 to 662 s each on 16 vCPUs (AMD EPYC, Intel Xeon).", "HSE06 single point, 3 runs (170 atoms): 481 to 887 s each on 16 vCPUs (AMD EPYC, Intel Xeon)."]}